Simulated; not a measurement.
{"formula": "CePtCl6", "space_group": "C2/m", "property": "electric field gradients and quadrupole couplings", "method": {"name": "r²SCAN+rVV10", "program": "dft", "known_error": "In our tests on 74 crystals, 83 quadrupole couplings of various elements lay typically 10% from the measured ones, and within 25% four times in five, though small ones can be far off."}, "notes": ["The gradients are for atoms at rest. Vzz is the tensor's principal value of largest size. A coupling is the size of eQVzz/h, for the isotope's tabulated quadrupole moment Q (Stone, IAEA, INDC(NDS)-0833, 2021). A site's number counts its element's sites in the structure's order.", "Spin–orbit coupling is left out, which can move the gradients at and beside Ce and Pt. In our tests it moved some heavy elements' by next to nothing, and Bi's in Bi₂Se₃ by over half.", "The remaining notes are on the crystal's structure and ground state.", "With spin–orbit coupling a gap in r²SCAN+rVV10 is usually too narrow, so it needn't be nearer the real one than the gap without."], "caution": "Some of these results are doubtful; see the notes after them.", "structure": {"cell": {"a": 6.724, "b": 10.458, "c": 7.293, "beta": 121.85}, "sites": [["Ce", "2a", 0, 0, 0], ["Pt", "2c", 0, 0, 0.5], ["Cl", "4i", 0.4415, 0, 0.2243], ["Cl", "8j", 0.0152, 0.1648, 0.7204]], "relaxed_in": "r²SCAN+rVV10", "starting_structure": "a calculated one from the Alexandria database"}, "values": {"sites": {"Ce": {"Vzz_1e21_V_per_m2": -17.0, "asymmetry": 0.93}, "Pt": {"Vzz_1e21_V_per_m2": null}, "Cl1": {"Vzz_1e21_V_per_m2": 5.39, "asymmetry": 0.13, "Vzz_axis": "towards a neighbouring Ce", "isotope": "35Cl", "quadrupole_coupling_size_MHz": 10.7, "highest_NQR_line_MHz": 5.34}, "Cl2": {"Vzz_1e21_V_per_m2": 19.3, "asymmetry": 0.37, "Vzz_axis": "towards a neighbouring Pt", "isotope": "35Cl", "quadrupole_coupling_size_MHz": 38.0, "highest_NQR_line_MHz": 19.5}}}, "ground_state": {"method": "r²SCAN+rVV10", "program": "dft", "energy_above_hull_meV_per_atom": 122, "magnetic_order": "none"}, "notes_on_the_results": {"notes": ["In 10²¹ V/m², Vzz comes out as −32.4 (asymmetry 0.03) at Pt. That isn't given as a value, since it's what is left of large parts that cancel, on which our codes have disagreed.", "By Löwdin's projections, Cl1's p orbital along the axis of Vzz holds 1.68 electrons, and the two across it 1.82 each on average; Cl2's p orbital along the axis of Vzz holds 1.58 electrons, and the two across it 1.85 each on average. These counts move charge from anions to cations, so they compare only between sites with like neighbours, and to about 0.03 electron. In our tests such counts followed large changes of a gradient, but not always those of about 10%.", "Where the asymmetry is near 1, Vzz's sign and axis say little.", "The remaining notes are on the crystal's structure and ground state.", "In our tests on compounds of Rh, Ir, Pd, Pt or Au with oxygen or a halogen, so narrow a gap in r²SCAN+rVV10 was typically 45 to 65% narrower than HSE06's, which may itself be too wide."]}, "run_times": {"this_property": ["r²SCAN+rVV10 single point with electric field gradients (8 atoms, 180 k-points): 85 s on 4 vCPUs (Intel Xeon).", "r²SCAN+rVV10 single point (8 atoms, 180 k-points): 88 s on 4 vCPUs (Intel Xeon).", "Together these used 12 vCPU-minutes."]}}